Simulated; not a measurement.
{"formula": "CsNiAcF6", "space_group": "Imma", "property": "magnetic ground state among collinear orders", "method": {"name": "r²SCAN+U (U = 2.4 eV on Ni)", "program": "dft", "known_error": "On oxides and halides with a U in our tests, it told rightly whether a magnet has a net moment or is an antiferromagnet in 158 of 184, missed measured ordered moments by 0.3 μB on average, and gave an order to 10 of 11 that really have none."}, "notes": ["The moments are spins alone, and a site's is that within a sphere whose radius is about 0.4 of its atom's shortest bond.", "The values with spin–orbit coupling rest on a further run, with no atom moved and the spins started along c. All the others leave it out.", "In our tests on five chlorides and bromides, the gap in r²SCAN with a U was up to 1.5 eV too narrow. We have tested no fluoride, whose gap may be several eV too narrow."], "caution": "Some of these results are doubtful; see the notes after them.", "structure": {"cell": {"a": 7.599, "b": 8.349, "c": 10.285}, "sites": [["Cs", "4e", 0, 0.25, 0.5813], ["Ni", "4c", 0.25, 0.25, 0.25], ["Ac", "4a", 0, 0, 0], ["F", "4e", 0, 0.25, 0.1739], ["F", "4e", 0, 0.25, 0.8769], ["F", "16j", 0.2258, 0.0767, 0.3828]], "relaxed_in": "r²SCAN+U (U = 2.4 eV on Ni)", "starting_structure": "a calculated one from the Alexandria database"}, "values": {"magnetic_order": "antiferromagnetic", "kind_of_order_is_decided_in_this_method": true, "net_moment_μB_per_formula_unit": 0.0, "site_moments_μB": {"Ni": [1.75, -1.75]}, "with_spin_orbit": {"sizes_of_spin_moments_μB": {"Ni": 1.74}}, "without_it_on_the_same_k_points": {"sizes_of_spin_moments_μB": {"Ni": 1.75}}, "list_of_orders": [{"order": "the ground state's order (spins opposed in all of the Ni–Ni pairs at 3.80 Å and all at 6.62 Å)", "energy_meV_per_magnetic_atom": -5.8}, {"order": "spins opposed in all of the Ni–Ni pairs at 3.80 Å and half at 6.62 Å", "energy_meV_per_magnetic_atom": -5.6}, {"order": "spins opposed in all of the Ni–Ni pairs at 3.80 Å and none at 6.62 Å", "energy_meV_per_magnetic_atom": -5.3}, {"order": "spins opposed in half of the Ni–Ni pairs at 3.80 Å and half at 6.62 Å", "energy_meV_per_magnetic_atom": -2.9}, {"order": "parallel spins", "energy_meV_per_magnetic_atom": 0}]}, "ground_state": {"method": "r²SCAN+U", "program": "dft", "energy_above_hull_meV_per_atom": 87}, "notes_on_the_results": {"notes": ["By their coarse meshes of k-points, the list's energies can be several meV off.", "Spins are opposed in all of the Ni–Ni pairs at 3.80 Å. The spins form alternating (101) layers, 3.1 Å apart.", "This is the lowest state found from eight collinear starts. The list's distances and energies, per Ni, are from rougher runs with fewer k-points, on the structure relaxed from parallel spins. With the full k-points, and relaxed only where that promised a gain, this state lies 5.8 meV per Ni below parallel spins. Relaxing this order promised next to no gain, so its structure is the one to which the parallel start relaxed. The list leaves out further states, from −0.5 up."]}}